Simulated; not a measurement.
{"formula": "K3(S2O7)(HSO4)", "space_group": "P2_1/c", "property": "effective masses", "method": {"name": "r²SCAN without spin–orbit coupling or phonons, as the bare bands' conductivity masses, averaged over each edge's carriers at 300 K", "program": "The DFT code and BoltzTraP2 26.3.1", "known_error": "We have no test on bands as narrow as its holes', whose masses depend strongly on the functional, and whose real carriers often hop as small polarons, while in our tests the electrons' masses of 12 semiconductors were 8% off HSE06's."}, "notes": ["A carrier's mass is the harmonic mean over directions.", "The distance to the next band is the least at one k-point, among the states within 0.1 eV of the edge.", "A density-of-states mass gives the effective density of states at 300 K, and can lie under the conductivity mass where a band isn't parabolic.", "Values are capped at 50 mₑ. A heavier mass is only rough, and the interpolation's noise can make it far too light.", "Coordinates of k are in the reciprocal axes of the conventional cell.", "The remaining notes are on the crystal's structure and ground state.", "The gap in r²SCAN is typically 20 to 30% too narrow, by our tests."], "structure": {"cell": {"a": 13.286, "b": 8.186, "c": 9.678, "beta": 96.91}, "sites": [["K", "4e", 0.0609, 0.0782, 0.2685], ["K", "4e", 0.3124, 0.1147, 0.6485], ["K", "4e", 0.3305, 0.6401, 0.7904], ["H", "4e", 0.4948, 0.0896, 0.0995], ["S", "4e", 0.1019, 0.7289, 0.0112], ["S", "4e", 0.2087, 0.029, 0.947], ["S", "4e", 0.4883, 0.2493, 0.9193], ["O", "4e", 0.0012, 0.6799, 0.9516], ["O", "4e", 0.1088, 0.5931, 0.432], ["O", "4e", 0.1119, 0.7332, 0.6585], ["O", "4e", 0.1708, 0.158, 0.8528], ["O", "4e", 0.1827, 0.6265, 0.971], ["O", "4e", 0.2243, 0.075, 0.0931], ["O", "4e", 0.2908, 0.5644, 0.401], ["O", "4e", 0.3922, 0.1701, 0.3758], ["O", "4e", 0.4235, 0.6481, 0.0884], ["O", "4e", 0.4863, 0.2097, 0.0791], ["O", "4e", 0.4971, 0.0918, 0.8488]], "relaxed_in": "r²SCAN", "starting_structure": "a calculated one from the Materials Project"}, "values": {"electron_mass_mₑ": 0.62, "electron_masses_by_direction_mₑ": {"along b": 0.54, "at 2° from c": 0.65, "at 2° from the normal to the bc plane": 0.68}, "electron_density_of_states_mass_mₑ": 0.61, "effective_density_of_conduction_states_at_300_K_per_cm3": 1.2e+19, "conduction_bottom_at": "Γ", "distance_to_the_next_conduction_band_eV": 0.65, "hole_mass_mₑ": 40, "hole_masses_by_direction_mₑ": {"along b": 18, "along c": "over 50", "normal to the bc plane": "over 50"}, "hole_density_of_states_mass_mₑ": 13, "effective_density_of_valence_states_at_300_K_per_cm3": 1.2e+21, "valence_top_at": "zone-boundary point k = (0.5, 0, 0)", "distance_to_the_next_valence_band_eV": 0.0}, "ground_state": {"method": "r²SCAN", "program": "dft", "energy_above_hull_meV_per_atom": 1, "magnetic_order": "none"}, "notes_on_the_results": {"notes": ["The valence band comes within 0.02 eV of its top at Γ too.", "Holes, whose edge lies at the zone-boundary point k = (0.5, 0, 0): 17.6 mₑ along b, 55 along c and 3600 normal to the bc plane, with a harmonic mean of 39.8. Their band comes within 0.02 eV of that edge at Γ, where the gap counts as direct. Their density-of-states mass, with all bands and valleys, is 12.9 mₑ. At the edge's own wavevector, the next band lies 0.06 eV lower. Among the states within 0.1 eV of the edge, that vertical distance falls to zero."]}, "run_times": {"this_property": ["r²SCAN single point with band energies, 5 runs (72 atoms, 12 k-points): from 19 s (bands at 22 k-points) to 3.1 min (bands at 176 k-points) on 16 vCPUs, summing to 11 min.", "BoltzTraP2, band interpolation and Boltzmann transport (72 atoms, 16 bands, 298 irreducible k-points): 4 s on 4 vCPUs (Intel Xeon).", "Together these used 3.0 vCPU-hours."]}}